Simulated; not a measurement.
{"formula": "MgHgSe2", "space_group": "C2/m", "property": "band gap", "method": {"name": "HSE06, without phonons or spin–orbit coupling, but for the values that name the coupling", "program": "dft", "known_error": "In our tests on 150 semiconductors to which it gave 1 to 4 eV, HSE06 missed the measured gap by 0.3 eV on average, and was up to about 1 eV too narrow in ionic ones."}, "notes": ["HSE06's band edges were sought on its k-mesh, at points where the ground state's bands lie at or near their edges, and where its own levels pointed to a narrower gap. So a place that symmetry doesn't fix is usually taken from those bands, and is only rough.", "The change that spin–orbit coupling makes to the gap is from HSE06 made self-consistent with it.", "In our tests on 16 gaps under 4 eV, HSE06 with the coupling was 0.2 eV narrower than measured on average, and it can be 1 eV narrower in an ionic crystal.", "Coordinates of k are in the reciprocal axes of the conventional cell."], "caution": "The crystal's structure or ground state is in some doubt; see the notes after the results.", "structure": {"cell": {"a": 7.319, "b": 3.928, "c": 6.783, "beta": 85.23}, "sites": [["Mg", "2a", 0, 0, 0], ["Hg", "2d", 0, 0.5, 0.5], ["Se", "4i", 0.32, 0, 0.2079]], "relaxed_in": "r²SCAN+rVV10", "starting_structure": "a calculated one from the Alexandria database"}, "values": {"band_gap_eV": 1.73, "gap_type": "indirect", "valence_top_at": "near k = (0.25, 0, 0.25)", "conduction_bottom_at": "near k = (0.9, 0, −0.41)", "least_direct_gap_eV": 2.13, "least_direct_gap_at": "Γ", "band_gap_with_spin_orbit_eV": 1.68, "least_direct_gap_with_spin_orbit_eV": 2.1}, "ground_state": {"method": "r²SCAN+rVV10", "program": "dft", "energy_above_hull_meV_per_atom": 75, "band_gap_eV": 1.17, "band_gap_with_spin_orbit_eV": 1.12, "magnetic_order": "none"}, "notes_on_the_results": {"notes": ["The remaining notes are on the crystal's structure and ground state.", "The crystal's relaxation moved far from the starting structure.", "Another structure of this formula, one from Alexandria in space group Pmn2_1, lies 40 meV per atom below the crystal."]}, "run_times": {"this_property": ["HSE06 single point with band energies, 3 runs (4 atoms): from 8 s (50 k-points, bands at 2 k-points) to 13 s (192 k-points, bands at 1 k-point) on 16 vCPUs (AMD EPYC), summing to 33 s.", "HSE06+SOC single point with band energies (4 atoms, 50 k-points, bands at 2 k-points): 24 s on 16 vCPUs (AMD EPYC).", "Together these used 15 vCPU-minutes."]}}